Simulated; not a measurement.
{"property": "capture of carriers at a defect's level", "host": "β-Ga₂O₃", "formula": "Ga2O3", "space_group": "C2/m", "defect": "C on a site of O", "symbol": "C_O", "level": "(+1/0)", "lies_on": "site 3 of O's 3 kinds (3 Ga at a mean 1.87 Å in the crystal)", "series": ["Capture at the levels of C_O in β-Ga₂O₃", "Capture at the (+1/0) level of C_O in β-Ga₂O₃, alone and with a neighbouring defect", "Capture at the (+1/0) level of defects on a site of O in β-Ga₂O₃", "Capture at the (+1/0) level of C on an anion's site, in several hosts"], "method": "Every value is calculated by DFT, and not measured, in our plane-wave PAW DFT code. Each is under its method's name: the screened hybrid HSE06; DD-r²SCAN, which is r²SCAN with a share of 1/ε∞ = 0.265 of unscreened exact exchange; the middle-range hybrid HISS; or plain r²SCAN, whose gap is too narrow. The cell has 170 sites, on r²SCAN's lattice, with one mean-value k-point and smooth cutoffs centred on 510 eV (HSE06 and HISS) and 540 eV (DD-r²SCAN and r²SCAN). Each charge's start came from a search of many sites, shapes and spins in r²SCAN and HSE06, on an earlier build. HSE06 relaxed those starts. To find two states that a downhill path joins, one charge's structure is then given the other charge and relaxed. Each method relaxed both states at those spins, and followed each along the line through the minima, with closed shells kept unpolarised. Lower electronic states were searched for at both minima's structures, and not at the other points. The points take a looser SCF tolerance than the default, which moved a test's energy by under 0.2 meV. Where the carrier leaves its orbital on the defect, the difference of the two curves is extended as a straight line. Levels have Kumagai and Oba's correction (Phys. Rev. B 89, 195205), and count from that method's own band edges. The ions beyond the cell are added, as a second vibration that a point charge displaces, to the relaxation energies, Huang–Rhys factors, light, barriers and cross-sections. Cross-sections follow Alkauskas, Yan and Van de Walle (Phys. Rev. B 90, 075202), on each method's anharmonic curves. All take HSE06's electron–phonon coupling with the bands within 26 meV of the edge, uncorrected for the cell's charge, and a point charge's Sommerfeld factor at HSE06's harmonic mean mass. That analysis is by our own code. There is no spin–orbit coupling, dispersion term, vibrational entropy or narrowing of the gap by vibrations.", "lab_check": {"result": "This kind missed most of the marks that were set before it was compared with measurements. Only its levels passed. The figures are HSE06's, mostly for Si, Ge and GaN, and no gate oxide or silicon nitride was checked.", "levels": "Passed in HSE06 and DD-r²SCAN, and missed in the other two. 55 of 57 were found, and missed by 0.13 eV on average (10% of the gap), and by up to 0.67. DD-r²SCAN's missed by 0.13, HISS's by 0.18 and r²SCAN's by 0.28. Differences within a host missed by 0.14 eV, which is 90% of their mean size, though those over 0.2 eV had the right sign in 93% of pairs. The only three in oxides (Ga₂O₃ and ZnO) were all about 0.4 eV too shallow (34 to 71% of their depth). HSE06's gaps of GaN and AlN are 8% too narrow, and the other hybrids' 5 to 16% too wide. Oxides' gaps may be further off.", "relaxation_energies": "Missed. 20 were too large by 0.17 eV on average (53% of the measured mean), as an offset and not a factor, and the other hybrids' were larger still. In GaN about 0.07 eV of that comes from how the measured ones are defined. Changes within a host were good to 28%, and those over 0.1 eV had the right sign in 96% of pairs. Ten phonon energies were 37% too low, largely as they leave out the ions beyond the cell.", "light": "Missed. All 16 energies were too low, by 0.45 eV on average (17%; DD-r²SCAN's missed by 12% and HISS's by 11%) and by up to 1.3 in ZnO, though changes over 0.2 eV within a host all had the right sign. Ten widths in GaN were within 11% on average, but their order was unreliable.", "cross_sections": "Missed badly. 30 of 44 got a value. The 16 that release under three times their relaxation energy were off by a median factor of 10, and by up to 10⁵. The other 14 were off by a median factor of about 6,000, and by up to 10¹⁰ or more, nearly all too low, as were all 7 at attractive centres.", "barriers": "Missed. The cross-sections' own had a value for only 11, which missed by 0.02 eV on average, or as much as their size. Of the 16 classical barriers on the curves, 8 were under 0.1 eV, and the rest were 0.12 to 2.3 eV. So a high barrier or a small cross-section here doesn't show that the real capture is slow."}, "known_error": "A random sample, of 69 levels of 25 defects, was repeated in HSE06 in a cell about twice as large, at one k-point. In gaps over 2 eV the levels moved by 0.3% of the gap on average, the relaxation energies by 1.5% of their mean and the barriers by 5% of theirs. In narrower gaps those were 1.3%, 7% and 27%, the last mostly in a few cases. Cross-sections typically moved under twofold, but at worst by over 10⁵ (in Ge). By the later, fuller set of those repeats, about one in nine distances between the minima, and one in seven Huang–Rhys factors, moved by 10% or more. Searching 26 crossings in all coordinates changed their barriers by about 20% of their mean, and lowered 5 by over 0.1 eV. In a small cell, VASP's HSE06 repeated 172 sums of the two relaxation energies to 0.3% of their mean in the wider gaps, and to 0.5% in the narrower. In one more it ended in another electronic state, and was 55% higher. A barrier that rests on an extended curve is rough. Searching 61 defects again, with three times the random moves, found a lower state at 7 of their 183 stable charges (4%).", "definitions": "Q is the mass-weighted distance along the straight line from the higher charge's minimum (x = 0) to the lower's (x = 1). A charge's relaxation energy is its energy at the other's structure above its own minimum. Its phonon energy is from the cell's curvature along Q about that minimum, and its Huang–Rhys factor counts the phonons in its relaxation. A barrier on the curves is the least classical energy at which the two states meet, with the carrier at its band's edge. Tunnelling or a crossing off the line can make a real activation energy far lower, and a repulsive centre's field adds to it. Marcus's is (released − λ)²/4λ, for the mean relaxation energy λ, where the two are within twofold. A capture is inverted if it releases more than the final charge's relaxation energy. Light's energies are vertical ones, between the level and that band's edge. They're given where they lie in the gap and both charges keep the carrier on the defect, and don't show that it glows. A width is at half height, for a Gaussian. It takes one vibration along the line for all those in the cell, and so is narrower than they would give wherever soft and stiff ones both take part. A cross-section is for direct capture by many phonons alone, into one final structure, and is the coefficient over √(3kT/m), with the density-of-states mass. It leaves out capture through excited or hydrogen-like states, other vibrations, Auger capture and light, so a real one can be far larger. The carrier is taken to be in its band, though many oxides trap holes by themselves. A host's atom between the sites, with an empty site beside it, has sometimes just swung aside by about 1 Å, with its bonds whole. A small v is a vacancy.", "notes_with_values_in_HSE06_unless_they_name_another_method": ["In this host HSE06 traps a hole with no defect, about 0.24 eV from its band's edge. So a defect binds one only by as much as its level is deeper than that."], "band_gap_eV": {"HSE06": 4.21, "DD-r²SCAN": 5.54, "HISS": 5.39, "r²SCAN": 3.02}, "level_above_valence_band_eV": {"HSE06": 1.9, "DD-r²SCAN": 2.69, "HISS": 2.56, "r²SCAN": 1.11}, "distance_between_the_minima_u½Å": {"HSE06": 2.41, "DD-r²SCAN": 2.51, "HISS": 2.59, "r²SCAN": 2.29}, "longest_move_of_an_atom_Å": {"HSE06": 0.19, "DD-r²SCAN": 0.2, "HISS": 0.2, "r²SCAN": 0.19}, "part_of_each_relaxation_energy_from_ions_beyond_the_cell_eV": 0.3, "states": [{"charge": 1, "net_spin_μB": 1, "structure_in_HSE06": "One C lies 0.74 Å from a 3-fold site of O, with 1 O at 1.44 Å and 3 Ga at 1.97 to 2.27 Å.", "relaxation_energy_eV": {"HSE06": 1.24, "DD-r²SCAN": 1.39, "HISS": 1.44, "r²SCAN": 1.07}, "phonon_energy_meV": {"HSE06": 37, "DD-r²SCAN": 38, "HISS": 38, "r²SCAN": 37}, "Huang_Rhys_factor": {"HSE06": 29.0, "DD-r²SCAN": 32.0, "HISS": 34.0, "r²SCAN": 25.0}}, {"charge": 0, "net_spin_μB": 0, "structure_in_HSE06": "One C lies 0.61 Å from a 3-fold site of O, with 1 O at 1.58 Å and 3 Ga at 1.94 to 1.98 Å.", "relaxation_energy_eV": {"HSE06": 1.48, "DD-r²SCAN": 1.62, "HISS": 1.69, "r²SCAN": 1.36}, "phonon_energy_meV": {"HSE06": 44, "DD-r²SCAN": 45, "HISS": 45, "r²SCAN": 43}, "Huang_Rhys_factor": {"HSE06": 31.0, "DD-r²SCAN": 33.0, "HISS": 35.0, "r²SCAN": 28.0}}], "electron_capture": {"reaction": "C_O(+1) + e⁻ → C_O(0)", "centre": "attractive", "energy_released_eV": {"HSE06": 2.3, "DD-r²SCAN": 2.85, "HISS": 2.83, "r²SCAN": 1.92}, "barrier_on_the_curves_eV": {"r²SCAN": 0.05}, "Marcus's_barrier_eV": {"HSE06": 0.16, "DD-r²SCAN": 0.3, "HISS": 0.26, "r²SCAN": 0.1}, "emitted_light_eV": {"HSE06": 0.82, "DD-r²SCAN": 1.23, "HISS": 1.15, "r²SCAN": 0.55}, "its_width_at_0_K_eV": {"HSE06": 0.63, "DD-r²SCAN": 0.66, "HISS": 0.67}, "absorbed_light_that_frees_the_carrier_eV": {"HSE06": 3.55, "DD-r²SCAN": 4.24, "HISS": 4.28, "r²SCAN": 2.99}, "doubts_on_the_cross_section": "An attractive centre often captures much faster through its hydrogen-like states.", "direct_multiphonon_cross_section_at_300_K_cm²": {"HSE06": 3.6e-17, "DD-r²SCAN": 2e-18, "HISS": 4.8e-18, "r²SCAN": 1.4e-16}, "its_range_among_the_hybrids_in_decades": 1.3, "in_HSE06": {"coupling_eV_per_u½Å": 0.0035, "coupling_taken_at": "C_O(0)", "Sommerfeld_factor_at_300_K": 7.7, "coefficient_at_300_K_cm³_per_s": 8.1e-10, "cross_section_cm²": {"150 K": 3.4e-17, "450 K": 4.3e-17}, "its_activation_energy_near_300_K_eV": 0.01}}, "hole_capture": {"reaction": "C_O(0) + h⁺ → C_O(+1)", "centre": "neutral", "energy_released_eV": {"HSE06": 1.9, "DD-r²SCAN": 2.69, "HISS": 2.56, "r²SCAN": 1.11}, "barrier_rests_on_an_extended_curve_in": "HSE06, DD-r²SCAN and HISS", "barrier_on_the_curves_eV": {"r²SCAN": 0.0}, "Marcus's_barrier_eV": {"HSE06": 0.05, "DD-r²SCAN": 0.23, "HISS": 0.16, "r²SCAN": 0.0}, "emitted_light_eV": {"HSE06": 0.66, "DD-r²SCAN": 1.3, "HISS": 1.11}, "its_width_at_0_K_eV": {"DD-r²SCAN": 0.57, "HISS": 0.56}, "absorbed_light_that_frees_the_carrier_eV": {"HSE06": 3.39, "DD-r²SCAN": 4.31, "HISS": 4.24, "r²SCAN": 2.47}, "doubts_on_the_cross_section": "With the coupling at C_O(0) instead, HSE06 gives 1.1e-17 cm².", "direct_multiphonon_cross_section_at_300_K_cm²": {"HSE06": 1.2e-16, "DD-r²SCAN": 3e-19, "HISS": 2e-18, "r²SCAN": 1.7e-15}, "its_range_among_the_hybrids_in_decades": 2.6, "in_HSE06": {"coupling_eV_per_u½Å": 0.0083, "coupling_taken_at": "C_O(+1)", "Sommerfeld_factor_at_300_K": 1.0, "coefficient_at_300_K_cm³_per_s": 7.4e-10, "cross_section_cm²": {"150 K": 1.1e-16, "450 K": 1.6e-16}, "its_activation_energy_near_300_K_eV": 0.01}}, "agreement_between_methods": {"the_level_lies": {"in the gap's lower half": "HSE06, DD-r²SCAN, HISS and r²SCAN"}, "the_lower_barrier_on_the_curves_is": {"neither, within 0.05 eV or both too high": "HSE06", "the electron's": "DD-r²SCAN and HISS", "the hole's": "r²SCAN"}, "the_electron's_capture_is": {"inverted": "HSE06, DD-r²SCAN, HISS and r²SCAN"}, "the_hole's_capture_is": {"inverted": "HSE06, DD-r²SCAN, HISS and r²SCAN"}, "range_of_λ_among_the_hybrids_as_percent_of_its_mean": 14}, "atoms_in_HSE06": {"orbital_that_takes_the_carrier": "By Löwdin's projections at x = 0.5 and one k-point, which can make like atoms differ, it has 49% on C1 (mostly p) and 10% on Ga3 (mostly p), and 1% on the half of the atoms that is furthest from the defect.", "bonds_and_near_distances_that_change_most_Å_from_+1_to_0": ["Ga3–C1 2.267 → 1.977", "O3–Ga3 2.095 → 2.232", "C1–O1 1.443 → 1.575", "O2–Ga3 2.103 → 2.235", "Ga4–O1 2.317 → 2.226", "O3–Ga5 2.080 → 2.018"], "columns": "atom | place at x = 0, in Å from the defect's middle | move to x = 1, in Å | moments at x = 0 and 1, in μB | Bader charges likewise", "nearest_atoms": ["C1 | 0.00 0.00 0.00 | -0.15 0.00 0.11 | 0.49 0.00 | -0.42 -0.83", "O1 | 0.19 0.00 -1.43 | 0.01 0.00 0.00 | 0.08 0.00 | -1.24 -1.20", "Ga1 | 0.78 -1.56 0.91 | -0.01 0.06 0.01 | 0.04 0.00 | 1.81 1.77", "Ga2 | 0.77 1.57 0.92 | -0.01 -0.06 0.01 | 0.04 0.00 | 1.81 1.77", "Ga3 | -2.23 0.01 0.38 | 0.13 0.00 0.03 | 0.10 0.00 | 1.96 1.86", "O2 | -2.00 -1.54 -1.02 | -0.02 -0.12 -0.06 | 0.04 0.00 | -1.33 -1.34", "O3 | -2.01 1.55 -1.01 | -0.01 0.12 -0.06 | 0.04 0.00 | -1.33 -1.34", "Ga4 | 2.50 0.00 -1.65 | -0.08 0.01 0.03 | 0.01 0.00 | 2.02 2.03", "Ga5 | -2.11 3.08 0.40 | 0.00 -0.01 -0.01 | 0.00 0.00 | 2.05 2.05"]}, "curves_in_HSE06": {"columns": "x | Q in u½Å | the cell's energy in eV above its own minimum, of C_O(+1) | of C_O(0). Brackets mark a point that the curve leaves out, as one charge's electrons are changing their state there or before it, and a dash one that wasn't obtained.", "points": ["-1.59 | -3.84 | 2.601 | –", "-1.18 | -2.84 | 1.404 | (4.617)", "-0.78 | -1.87 | 0.605 | (3.421)", "-0.38 | -0.92 | 0.144 | 2.182", "0.00 | 0.00 | 0.000 | 1.185", "0.25 | 0.60 | 0.060 | 0.683", "0.50 | 1.21 | 0.239 | 0.312", "0.75 | 1.81 | 0.536 | 0.080", "1.00 | 2.41 | 0.947 | 0.000", "1.33 | 3.21 | (1.528) | 0.155", "1.65 | 3.98 | – | 0.623", "1.95 | 4.71 | – | 1.429", "2.25 | 5.42 | – | 2.639"]}, "host_crystal": {"primitive_cell_Å": ["0.0000 3.0398 0.0000", "-1.3888 0.0000 5.6410", "6.1283 -1.5199 0.0022"], "supercell_matrix": [[-2, -2, -1], [-4, 1, 0], [1, -1, -2]], "nearest_image_Å": 12.6, "means_over_directions_in_r²SCAN": {"optical_permittivity": 3.78, "static_permittivity": 11.0, "mean_longitudinal_optical_phonon_meV": 80}, "masses_of_one_band_and_valley_in_HSE06": {"electron": {"density_of_states": 0.27, "harmonic_mean": 0.27}, "hole": {"density_of_states": 3.7, "harmonic_mean": 3.6}}}, "notes_on_the_results": {"notes_with_values_in_HSE06_unless_they_name_another_method": ["C_O(+1) is never the lowest charge (a negative U), by at least 0.40 eV: +4 and 0 are equal at 2.31 eV from the valence band's edge."]}, "run_times": ["HSE06 relaxation and search for lower electronic states in our DFT code, 3 runs (170 atoms): 20 to 25 s each on one H100.", "HSE06 in our DFT code: both charges' relaxations, the points of both curves, and the searches for lower electronic states (170 atoms): 187 s on one H100.", "HSE06 relaxation of the perfect supercell, and band edges in the primitive cell, in our DFT code (170 atoms): 19 s on one H200.", "HSE06 electron–phonon couplings with the band edges in our DFT code (170 atoms): 169 s on one H100.", "DD-r²SCAN in our DFT code: both charges' relaxations, the points of both curves, and the searches for lower electronic states (170 atoms): 283 s on one H100.", "DD-r²SCAN relaxation of the perfect supercell, and band edges in the primitive cell, in our DFT code (170 atoms): 17 s on one H200.", "HISS in our DFT code: both charges' relaxations, the points of both curves, and the searches for lower electronic states (170 atoms): 257 s on one H100.", "HISS relaxation of the perfect supercell, and band edges in the primitive cell, in our DFT code (170 atoms): 51 s on one H200.", "r²SCAN in our DFT code: both charges' relaxations, the points of both curves, and the searches for lower electronic states (170 atoms): 936 s on 32 vCPUs (AMD EPYC 9755).", "r²SCAN relaxation of the perfect supercell, and band edges in the primitive cell, in our DFT code (170 atoms): 20 s on 32 vCPUs (AMD EPYC)."]}